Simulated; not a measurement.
{"formula": "GaPoBr", "space_group": "Pnnm", "property": "effective masses", "method": {"name": "r²SCAN+rVV10 without spin–orbit coupling or phonons, as the bare bands' conductivity masses, averaged over each edge's carriers at 300 K", "program": "The DFT code and BoltzTraP2 26.3.1", "known_error": "Without spin–orbit coupling, masses in compounds of Tl, Pb, Bi, Po or At can be far off, and in our tests on two lead chalcogenides were about four times the measured ones or more."}, "notes": ["The layers lie in the ac plane.", "A carrier's mass is the harmonic mean over directions.", "The distance to the next band is the least at one k-point, among the states within 0.1 eV of the edge.", "Spin–orbit coupling on its heavy atoms can change the masses markedly.", "The remaining notes are on the crystal's structure and ground state.", "Nearly all the compounds of Po from which the hull is built are copies of like elements' compounds, so a missing competing phase is likelier than usual.", "Without spin–orbit coupling, the gap in r²SCAN+rVV10 of a compound of Pb, Bi or Po can be far wider than the real one, as it is in PbTe and Bi₂Te₃.", "With spin–orbit coupling a gap in r²SCAN+rVV10 is usually too narrow, so it needn't be nearer the real one than the gap without."], "values": {"electron_mass_mₑ": 0.2, "electron_masses_by_direction_mₑ": {"along c": 0.12, "along a": 0.23, "along b": 0.43}, "electron_mass_within_layers_mₑ": 0.16, "electron_density_of_states_mass_mₑ": 0.22, "effective_density_of_conduction_states_at_300_K_per_cm3": 2.6e+18, "conduction_bottom_at": "Γ", "distance_to_the_next_conduction_band_eV": 0.34, "hole_mass_mₑ": 0.38, "hole_masses_by_direction_mₑ": {"along c": 0.17, "along a": 0.75, "along b": 2.1}, "hole_mass_within_layers_mₑ": 0.27, "hole_density_of_states_mass_mₑ": 0.58, "effective_density_of_valence_states_at_300_K_per_cm3": 1.1e+19, "valence_top_at": "Γ", "distance_to_the_next_valence_band_eV": 0.0}, "structure": {"cell": {"a": 6.07, "b": 15.006, "c": 4.212}, "sites": [["Ga", "4g", 0.0115, 0.1914, 0], ["Po", "4g", 0.2388, 0.3475, 0], ["Br", "4g", 0.2664, 0.0721, 0]], "relaxed_in": "r²SCAN+rVV10", "starting_structure": "a guess, made by putting other elements into another crystal's structure, with its cell estimated from like compounds, by learned potentials and a fit to DFT's volumes"}, "ground_state": {"method": "r²SCAN+rVV10", "program": "dft", "energy_above_hull_meV_per_atom": 0, "magnetic_order": "none"}, "run_times": {"this_property": ["r²SCAN+rVV10 single point with band energies, 6 runs (12 atoms, 24 k-points): from 16 s (bands at 36 k-points) to 67 s (bands at 320 k-points) on 16 vCPUs (Intel Xeon), summing to 4.3 min.", "BoltzTraP2, band interpolation and Boltzmann transport (12 atoms, 6 bands, 459 irreducible k-points): 14 s on 4 vCPUs (Intel Xeon).", "Together these used 69 vCPU-minutes."]}}